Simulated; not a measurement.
{"material": "Al(111) on B-ended MgB₂(0001) (aluminium diboride structure)", "family": "metal films on borides", "design": {"metal": "Al(111)", "substrate": "MgB2(0001):B"}, "interface": "Al(111) on B-ended MgB₂(0001) (aluminium diboride structure)", "metal_structure": "fcc", "model": "A clean film on a clean face, at 0 K. It is strained to a common cell with at least six of its atoms to a layer, and never to a smaller one or a multiple of that, even where the two lattices match, so it usually meets the face at many different sites. The work of adhesion is the work to part them, or twice the metal's surface energy if that is less. The contact angle follows from it by the Young–Dupré equation.", "method": "r²SCAN+rVV10 with PAW at 450 eV, in the DFT code. The learned potential PET-MAD searched for the face's reconstruction and the film's placing, and DFT relaxed the lowest that it found, with the ceramic's lower half held and the film's outer layers rigid. There is no dipole correction. Each material's crystal and surface energy, and an insulator's band edges, were calculated once beforehand, and aren't among this design's timed runs.", "check_against_measurements": {"summary": "The work of adhesion was compared with published wetting, mostly read at second hand (Samsonov 1973, Passerone 2006 and 2007, and others). Nearly all is of liquid drops, whose works were divided by 0.78, the median ratio of the liquids' measured tensions to the calculated surface energies. On 18 pairs, changes were 1.21 J/m² off, against 1.36 for predicting none. All 18 were calculated to wet fully, though 13 were measured at over 90°, perhaps on oxidised faces. Each value is then twice the metal's surface energy, whatever the substrate. With one disputed pair, Cu on TiB₂, the method is no better than predicting no change. The height is unchecked. Those pairs are all on TiB₂, ZrB₂ and HfB₂, so the other borides are unchecked, as are films of Sb, Bi and compounds.", "properties": {"work of adhesion": {"bar": "missed, with an error in a change of 1.21 J/m² where at most 0.45 was allowed, and 55% of signs right where 80% were needed", "least_change_taken_as_resolved": "1.3 J/m²"}}}, "known_limit": "The work to part is the strained film's, while the metal's surface energy is the unstrained one. The contact angle, the cap on the work of adhesion and any interface energy therefore mix the two, and may be biased where the strain changes the film's area by over 5%, as it does in this cell. The size of that bias wasn't calculated.", "warnings": ["This face's ending names its highest atoms, or an ionic crystal's highest cation, which needn't make up its whole outer plane."], "work_of_adhesion_J_per_m2": 2.06, "work_to_part_J_per_m2": 3.52, "work_to_part_before_sides_relax_J_per_m2": 3.66, "work_to_part_by_PET_MAD_J_per_m2": 3.39, "given_back_as_sides_relax_J_per_m2": {"film": 0.06, "ceramic": 0.07}, "contact_angle_degrees": 0, "metal_surface_energy_J_per_m2": 1.03, "ceramic_surface_energy_mean_of_both_faces_J_per_m2": 2.31, "first_layer_above_highest_ceramic_atom_angstrom": 1.9, "first_layer_to_nearest_ceramic_atom": {"Al–Mg": {"least_angstrom": 3.23, "mean_angstrom": 3.87, "film_atoms": 9, "film_atoms_near_the_least": 1, "near_means_within_angstrom": 0.35}, "Al–B": {"least_angstrom": 2.11, "mean_angstrom": 2.21, "film_atoms": 9, "film_atoms_near_the_least": 9, "near_means_within_angstrom": 0.35}}, "in_the_top_angstrom_of_a_cell_of_the_bare_face": "2 B", "area_angstrom2": 57.0, "film_principal_strains": [-0.041, -0.041], "angle_as_laid_between_film_shortest_in_plane_bond_and_face_shortest_repeat_degrees": 19.1, "k_mesh": [4, 4, 1], "crystals": ["MgB₂ is indexed in P6/mmm, with a = 3.067 Å, c = 3.504 Å, as DFT relaxed it. It started from the Crystallography Open Database's entry 1000026, which PET-MAD relaxed first."], "structure_relaxed_by_PET_MAD": {"cell_angstrom": [[1.534, -7.97, 0.0], [7.669, -2.657, 0.0], [0.0, 0.0, 28.636]], "elements": ["Mg", "Mg", "Mg", "Mg", "Mg", "Mg", "Mg", "B", "B", "B", "B", "B", "B", "B", "B", "B", "B", "B", "B", "B", "B", "Mg", "Mg", "Mg", "Mg", "Mg", "Mg", "Mg", "B", "B", "B", "B", "B", "B", "B", "B", "B", "B", "B", "B", "B", "B", "Mg", "Mg", "Mg", "Mg", "Mg", "Mg", "Mg", "B", "B", "B", "B", "B", "B", "B", "B", "B", "B", "B", "B", "B", "B", "Al", "Al", "Al", "Al", "Al", "Al", "Al", "Al", "Al", "Al", "Al", "Al", "Al", "Al", "Al", "Al", "Al", "Al", "Al", "Al", "Al", "Al", "Al", "Al", "Al", "Al", "Al", "Al", "Al", "Al", "Al", "Al", "Al", "Al", "Al", "Al"], "positions_angstrom": [[7.669, -7.968, 5.5], [4.602, -7.968, 5.5], [6.136, -5.312, 5.5], [3.068, -5.312, 5.5], [4.602, -2.655, 5.5], [1.534, -2.655, 5.5], [1.534, -7.968, 5.5], [4.599, -6.196, 7.184], [1.532, -6.196, 7.184], [3.066, -3.54, 7.184], [7.667, -6.196, 7.184], [1.532, -0.883, 7.184], [6.133, -3.54, 7.184], [6.133, -8.853, 7.184], [6.138, -7.085, 7.185], [3.07, -7.085, 7.185], [4.604, -4.428, 7.185], [1.536, -4.428, 7.185], [3.07, -1.772, 7.185], [7.671, -4.428, 7.185], [7.671, -9.741, 7.185], [7.669, -7.97, 8.928], [4.601, -7.97, 8.928], [6.135, -5.313, 8.928], [3.068, -5.313, 8.928], [4.601, -2.656, 8.928], [1.534, -2.656, 8.928], [0.0, 0.0, 8.928], [4.602, -6.201, 10.643], [1.535, -6.2, 10.644], [3.069, -3.543, 10.64], [7.67, -6.201, 10.642], [1.535, -0.887, 10.647], [6.138, -3.545, 10.642], [6.137, -8.856, 10.642], [6.138, -7.086, 10.639], [3.071, -7.086, 10.642], [4.604, -4.43, 10.648], [1.536, -4.431, 10.642], [3.07, -1.775, 10.642], [7.67, -4.43, 10.641], [7.67, -9.743, 10.642], [7.671, -7.971, 12.356], [4.619, -7.968, 12.347], [6.145, -5.326, 12.351], [3.06, -5.314, 12.352], [4.613, -2.649, 12.354], [1.533, -2.671, 12.347], [1.528, -7.964, 12.352], [4.588, -6.161, 14.114], [1.536, -6.225, 14.113], [3.111, -3.542, 14.168], [7.708, -6.192, 14.138], [1.545, -0.888, 13.954], [6.125, -3.586, 14.158], [6.113, -8.86, 14.136], [6.133, -7.053, 14.161], [3.082, -7.12, 14.152], [4.61, -4.432, 13.967], [1.56, -4.458, 14.139], [3.04, -1.758, 14.091], [7.715, -4.412, 14.125], [7.661, -9.762, 14.138], [10.581, -11.49, 16.089], [8.028, -10.615, 16.197], [13.114, -12.387, 16.152], [10.084, -8.86, 16.169], [7.58, -7.979, 15.655], [12.618, -9.743, 16.118], [11.088, -14.135, 16.122], [8.512, -13.252, 16.067], [13.649, -15.037, 16.093], [11.602, -12.682, 18.472], [9.051, -11.813, 18.463], [14.163, -13.57, 18.461], [11.094, -10.028, 18.474], [8.532, -9.126, 18.448], [13.665, -10.911, 18.404], [12.112, -15.33, 18.446], [9.548, -14.465, 18.372], [14.672, -16.233, 18.427], [12.628, -13.862, 20.833], [10.072, -12.977, 20.833], [7.515, -12.091, 20.833], [12.117, -11.206, 20.833], [9.56, -10.32, 20.833], [7.004, -9.435, 20.833], [11.605, -8.549, 20.833], [9.049, -7.664, 20.833], [6.493, -6.778, 20.833], [10.583, -11.501, 23.136], [8.027, -10.615, 23.136], [13.139, -12.386, 23.136], [10.072, -8.844, 23.136], [7.515, -7.959, 23.136], [12.628, -9.73, 23.136], [11.094, -14.157, 23.136], [8.538, -13.272, 23.136], [13.65, -15.043, 23.136]]}, "structure_relaxed_by_DFT": {"cell_angstrom": [[1.534, -7.97, 0.0], [7.669, -2.657, 0.0], [0.0, 0.0, 28.636]], "elements": ["Mg", "Mg", "Mg", "Mg", "Mg", "Mg", "Mg", "B", "B", "B", "B", "B", "B", "B", "B", "B", "B", "B", "B", "B", "B", "Mg", "Mg", "Mg", "Mg", "Mg", "Mg", "Mg", "B", "B", "B", "B", "B", "B", "B", "B", "B", "B", "B", "B", "B", "B", "Mg", "Mg", "Mg", "Mg", "Mg", "Mg", "Mg", "B", "B", "B", "B", "B", "B", "B", "B", "B", "B", "B", "B", "B", "B", "Al", "Al", "Al", "Al", "Al", "Al", "Al", "Al", "Al", "Al", "Al", "Al", "Al", "Al", "Al", "Al", "Al", "Al", "Al", "Al", "Al", "Al", "Al", "Al", "Al", "Al", "Al", "Al", "Al", "Al", "Al", "Al", "Al", "Al", "Al", "Al"], "positions_angstrom": [[7.669, -7.968, 5.5], [4.602, -7.968, 5.5], [6.136, -5.312, 5.5], [3.068, -5.312, 5.5], [4.602, -2.655, 5.5], [1.534, -2.655, 5.5], [1.534, -7.968, 5.5], [4.599, -6.196, 7.184], [1.532, -6.196, 7.184], [3.066, -3.54, 7.184], [7.667, -6.196, 7.184], [1.532, -0.883, 7.184], [6.133, -3.54, 7.184], [6.133, -8.853, 7.184], [6.138, -7.085, 7.185], [3.07, -7.085, 7.185], [4.604, -4.428, 7.185], [1.536, -4.428, 7.185], [3.07, -1.772, 7.185], [7.671, -4.428, 7.185], [7.671, -9.741, 7.185], [7.669, -7.97, 8.928], [4.601, -7.97, 8.928], [6.135, -5.313, 8.928], [3.068, -5.313, 8.928], [4.601, -2.656, 8.928], [1.534, -2.656, 8.928], [0.0, 0.0, 8.928], [4.589, -6.195, 10.665], [1.523, -6.196, 10.67], [3.058, -3.539, 10.667], [7.658, -6.197, 10.673], [1.523, -0.883, 10.654], [6.124, -3.54, 10.667], [6.125, -8.853, 10.671], [6.135, -7.08, 10.676], [3.067, -7.08, 10.663], [4.6, -4.424, 10.658], [1.533, -4.425, 10.673], [3.066, -1.767, 10.662], [7.668, -4.423, 10.663], [7.666, -9.737, 10.673], [7.658, -7.97, 12.39], [4.586, -7.961, 12.393], [6.122, -5.305, 12.394], [3.053, -5.311, 12.399], [4.588, -2.651, 12.399], [1.528, -2.652, 12.392], [1.52, -7.967, 12.395], [4.566, -6.158, 14.162], [1.512, -6.222, 14.165], [3.086, -3.538, 14.198], [7.678, -6.182, 14.152], [1.521, -0.88, 14.021], [6.103, -3.568, 14.184], [6.086, -8.844, 14.173], [6.112, -7.043, 14.177], [3.054, -7.107, 14.189], [4.586, -4.421, 14.029], [1.534, -4.44, 14.171], [3.023, -1.752, 14.15], [7.685, -4.402, 14.161], [7.63, -9.755, 14.174], [10.594, -11.497, 16.136], [8.051, -10.606, 16.21], [13.161, -12.392, 16.176], [10.11, -8.842, 16.196], [7.596, -7.968, 15.618], [12.651, -9.754, 16.14], [11.112, -14.135, 16.153], [8.534, -13.262, 16.1], [13.667, -15.04, 16.139], [11.622, -12.676, 18.535], [9.064, -11.808, 18.537], [14.179, -13.573, 18.523], [11.104, -10.024, 18.542], [8.538, -9.122, 18.5], [13.683, -10.909, 18.469], [12.126, -15.326, 18.519], [9.562, -14.47, 18.436], [14.682, -16.228, 18.497], [12.638, -13.868, 20.886], [10.081, -12.982, 20.886], [7.525, -12.097, 20.886], [12.126, -11.211, 20.886], [9.57, -10.326, 20.886], [7.014, -9.44, 20.886], [11.615, -8.555, 20.886], [9.059, -7.669, 20.886], [6.502, -6.784, 20.886], [10.592, -11.507, 23.19], [8.036, -10.621, 23.19], [13.149, -12.392, 23.19], [10.081, -8.85, 23.19], [7.525, -7.965, 23.19], [12.638, -9.736, 23.19], [11.104, -14.163, 23.19], [8.548, -13.278, 23.19], [13.66, -15.049, 23.19]]}, "work_of_adhesion_is_capped": "The calculated work to part is larger than the metal's own work of cohesion, so the work of adhesion is the latter. The work to part is the interface's, and a margin of under about 0.1 J/m² doesn't settle which would break first.", "run_times": ["search of a film's placings with PET-MAD (99 atoms): 66 s on 16 vCPUs (AMD EPYC).", "r²SCAN+rVV10 relaxation of a slab, 5 runs (36 to 99 atoms): 28 to 196 s each on 16 vCPUs (AMD EPYC, Intel Xeon)."]}